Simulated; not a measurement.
{"formula": "Nd3MnAlS7", "space_group": "P6_3", "property": "piezoelectric response", "method": {"name": "r²SCAN, from the Berry phases and stresses of strained cells, the Born charges and the vibrations at Γ, at 0 K, with those charges from Berry phases, and with the electronic permittivity in HSE06, in its magnetic order", "program": "our DFT code", "known_error": "In our tests of r²SCAN on three crystals like wurtzite, d₃₃ was 2 to 20% from the measured one, and a soft crystal's coefficients, or those whose electrons' and atoms' parts largely cancel, can be much further off; none of those tests used our PAW files with 4f in the core or was on a magnet."}, "notes": ["The coefficients are the independent ones of one domain, in Voigt's notation, with x along a and y in the plane of a and b. e is for a held strain, and d for a free crystal. Both change sign in the inverted crystal.", "The remaining notes are on the crystal's structure and ground state.", "Nd is calculated as trivalent, with its 4f electrons held in the core, so their moment and levels are left out. Its PAW file is pslibrary's, regenerated with an added f projector that was set by agreement with VASP.", "r²SCAN can choose the wrong magnetic order, or give one to a crystal that really has none."], "caution": "Some of these results are doubtful; see the notes after them.", "structure": {"cell": {"a": 10.009, "c": 6.146}, "sites": [["Nd", "6c", 0.1466, 0.3774, 0], ["Mn", "2a", 0, 0, 0.3016], ["Al", "2b", "1/3", "2/3", 0.4213], ["S", "2b", "1/3", "2/3", 0.783], ["S", "6c", 0.0951, 0.2373, 0.565], ["S", "6c", 0.0981, 0.5776, 0.2735]], "relaxed_in": "r²SCAN", "starting_structure": "a calculated one from the Materials Project"}, "values": {"largest_longitudinal_e_C_per_m2": 1.6, "largest_longitudinal_d_pC_per_N": 41.8, "largest_shear_d_pC_per_N": 43.5, "size_of_hydrostatic_d_pC_per_N": 13.2, "largest_longitudinal_g_mV_m_per_N": 180, "largest_thickness_coupling_k2_percent": 17.9, "largest_shear_thickness_coupling_k2_percent": 15.6, "largest_clamped_film_e31f_C_per_m2": 1.16, "largest_harvesting_figure_GPa": 6.8, "e_C_per_m2": {"e14": -0.04, "e15": 0.06, "e31": 0.07, "e33": -1.6}, "d_pC_per_N": {"d14": -1.1, "d15": 1.4, "d31": 14.3, "d33": -41.8}, "elastic_constants_GPa": {"C11": 112, "C12": 36.2, "C13": 49.2, "C33": 72.0, "C44": 40.1}}, "ground_state": {"method": "r²SCAN", "program": "our DFT code", "energy_above_hull_meV_per_atom": 0, "magnetic_order_without_4f_moments": "antiferromagnetic"}, "notes_on_the_results": {"notes": ["Perturbation theory here doesn't take r²SCAN with spin, so the electronic permittivity, on which k² and g rest in part, is HSE06's. The field's k-mesh was a little too coarse. So HSE06's response is corrected by half of the change that PBEsol+U shows from that mesh to a converged one, since HSE06's electronic permittivity changed by about that share in our tests. Uncorrected, the mean electronic permittivity is 6.19. In our tests HSE06's electronic permittivity was 5% below the measured one in MnO, and 7 to 25% below PBEsol+U's in four oxides.", "The longitudinal e is largest in size along c, at −1.60 C/m². Of that, −0.14 comes from the electrons with the atoms held, and −1.46 from the atoms' shifts, to which the vibration at 151 cm⁻¹ (51% S, 25% Nd and 24% Mn, by kinetic energy) gives −1.11.", "A plate's most nearly longitudinal thickness vibration has a coupling k² of up to 17.9%, with the plate's normal along c. Along it, the static permittivity with the cell held is 18.4, and the stiffness against stretching is 72 GPa. A shear thickness vibration's k² is up to 15.6%, with the normal along any direction 33° from c. Its motion is along (x, y, z) = (0.74, 0.01, −0.67) if the normal lies between x and z, with an e of 0.78 C/m² in size and a stiffness at zero field of 21.4 GPa. The static permittivity along that normal is 17.5.", "In a film that its substrate holds in the plane, the transverse coefficient e₃₁,f, which is the charge on its faces for a stretch in the plane, is up to 1.16 C/m² in size, with the film's normal along c. With that normal, e₃₁,f is +1.16 C/m² for any stretch in the plane. Of the +1.16, +0.12 comes from the electrons with the atoms held, and +1.04 from the atoms' shifts, to which the vibration at 151 cm⁻¹ (51% S, 25% Nd and 24% Mn, by kinetic energy) gives +0.61. The harvesting figure e₃₁,f²/ε is up to 6.8 GPa, with the normal along c, where the film's relative permittivity is 22.5.", "In size, the largest longitudinal d is 41.8 pC/N, along c. The largest voltage coefficient g of a plate with electrodes on its faces, which is d over the free crystal's permittivity, both along its normal, is 180 mV m/N, along c. The largest shear coefficient of any cut is 43.5 pC/N in size, with the field along any direction 35° from c, and the shear in a plane that contains the field. The hydrostatic coefficient, which is the polarisation that an equal pressure on all sides gives, is 13.2 pC/N in size. For a field along the polar axis, in whichever sense gives the larger result, the least of the three principal strain coefficients is −14.3 pC/N.", "For comparison, the crystal was relaxed again and calculated wholly in PBEsol, with a U of 3.9 eV on Mn. Its volume there is 3.6% smaller. Its gap on the k-mesh is then 2.20 eV. That gives a largest longitudinal e of 1.75 C/m² and d of 68.0 pC/N. That relaxation, and any run in PBEsol with phonons or Berry phases, count in this record's times, but not in its values.", "The remaining notes are on the crystal's structure and ground state.", "Without a U, the gap in r²SCAN of a compound with moments on an open d shell can be several times too narrow."]}, "run_times": {"this_property": ["Our DFT code, r²SCAN finite-difference Γ-point phonons with their ground state (24 atoms, 45 k-points, spin-polarised): 18 min on 16 vCPUs (AMD EPYC).", "Our DFT code, r²SCAN single point with Berry-phase polarisation, 30 runs (24 atoms, spin-polarised): from 21 s (36 k-points) to 76 s (45 k-points) on 16 vCPUs, summing to 23 min.", "Our DFT code, HSE06 single point (24 atoms, 12 k-points, spin-polarised): 3.1 min on 16 vCPUs (Intel Xeon).", "Our DFT code, HSE06 DFPT permittivity and Born charges with their ground state (24 atoms, 12 k-points, spin-polarised): 26 min on 32 vCPUs (Intel Xeon).", "Our DFT code, PBEsol+U single point (24 atoms, 36 k-points, spin-polarised): 78 s on 4 vCPUs (Intel Xeon).", "Our DFT code, PBEsol+U single point, 2 runs (24 atoms, 96 k-points, spin-polarised): 30 to 33 s each on 16 vCPUs (AMD EPYC).", "Our DFT code, PBEsol+U single point with band energies, 7 runs (24 atoms, 96 k-points, spin-polarised): from 38 s (bands at 21 k-points) to 3.2 min (bands at 88 k-points) on 16 vCPUs, summing to 12 min.", "Our DFT code, PBEsol+U DFPT permittivity and Born charges with their ground state (24 atoms, 12 k-points, spin-polarised): 70 s on 16 vCPUs (AMD EPYC).", "Our DFT code, PBEsol+U DFPT permittivity and Born charges with their ground state (24 atoms, 45 k-points, 288-point k-mesh for the field's response in a reduced basis, spin-polarised): 8.5 min on 32 vCPUs (Intel Xeon).", "Our DFT code, PBEsol+U relaxation (24 atoms, 36 k-points, spin-polarised, 9 steps): 2.4 min on 16 vCPUs (AMD EPYC).", "Our DFT code, PBEsol+U DFPT Γ-point phonons, permittivity and Born charges with their ground state (24 atoms, 45 k-points, 288-point k-mesh for the field's response in a reduced basis, spin-polarised): 28 min on 32 vCPUs (Intel Xeon).", "Our DFT code, PBEsol+U single point with Berry-phase polarisation, 3 runs (24 atoms, 36 k-points, spin-polarised): 4.9 to 6.0 min each on 4 vCPUs (Intel Xeon), summing to 16 min.", "Our DFT code, PBEsol+U single point with Berry-phase polarisation, 2 runs (24 atoms, 36 k-points, spin-polarised): 73 s to 2.7 min each on 16 vCPUs.", "Together these used 51 vCPU-hours."]}}